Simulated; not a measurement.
{"formula": "La2O2Te", "space_group": "I4/mmm", "property": "point defect", "of": {"defect": "F on Te's site"}, "method": {"name": "DD-RSH-CAM supercell at one k-point, with the atoms held where r²SCAN left them after a search in PBEsol, and corrected for its size", "program": "VASP 6.6.1, with our DFT code for the band gap and the permittivities, and pydefect 0.10.1 for the correction", "known_error": "Seventeen donors' levels were 0.19 eV from measured ones on average, but the six deeper than 0.1 eV were 0.4 off and the worst 1.7."}, "notes": ["Charges from +1 to −1 were calculated, in a supercell of 60 atoms whose images lie 11.7 Å apart. There, at one mean-value k-point, away from Γ, VASP relaxed nine defect structures with PBEsol, and then, with r²SCAN, the best at each charge that the defect held. A relaxation stops, often at its first step in the second functional, once it is predicted to gain under 4 meV more in the first or 8 meV in the second, and that gain is counted. One that runs out of steps may have up to 50 meV left. The size correction (after Kumagai and Oba) uses a static permittivity of 16 to 24 by axis.", "Only the nearest neighbours are listed, so longer bonds may be left out.", "In our tests on nine oxides of Zn, Cd or main-group metals, DD-RSH-CAM's gap was always wider than the measured one, by 0.7 eV on average. So this gap may be too wide, and levels may lie nearer one edge or both than is given.", "The remaining notes are on the crystal's structure and ground state.", "The gap in r²SCAN is typically 20 to 30% too narrow, by our tests.", "With spin–orbit coupling a gap in r²SCAN is usually too narrow, so it needn't be nearer the real one than the gap without."], "caution": "Some of these results are doubtful; see the notes after them.", "structure": {"cell": {"a": 4.131, "c": 13.159}, "sites": [["La", "4e", 0, 0, 0.3409], ["O", "4d", 0, 0.5, 0.25], ["Te", "2a", 0, 0, 0]], "relaxed_in": "r²SCAN", "starting_structure": "a measured one from the Crystallography Open Database"}, "values": {"host_band_gap_eV": 3.06, "stable_charges": [1, 0], "transition_levels": [{"charges": "+1/0", "above_valence_band_eV": 2.56, "below_conduction_band_eV": 0.5}]}, "ground_state": {"method": "r²SCAN", "program": "our DFT code", "energy_above_hull_meV_per_atom": 0, "magnetic_order": "none"}, "notes_on_the_results": {"notes": ["VASP then ran DD-RSH-CAM on two of the defect's structures and on the perfect cell, with the atoms held. Those are the states that were stable in r²SCAN or might become so, and the hybrid hasn't tested any other charge. The valence-band top is the perfect cell's highest level, moved by r²SCAN's step from its k-point to the true top, and the gap of 3.1 eV is DD-RSH-CAM's by our DFT code. These values leave out spin–orbit coupling, which narrows the ground state's gap by 0.19 eV. DD-RSH-CAM's share of exact exchange falls from 100% at short range to 16% at long range, which is the inverse of the crystal's electronic permittivity, and is half way between at 0.4 Å.", "As the Fermi level rises through the gap, the defect's charge goes from +1 to 0. (+1/0) lies 2.56 eV above the valence-band top and 0.50 eV below the conduction-band bottom. No negative state was found to be stable in the gap.", "Counting from the valence-band top, the study from r²SCAN's energies, in HSE06's gap of 2.8 eV, has (+1/0) at 2.29 eV. That puts (+1/0) 0.49 eV below HSE06's conduction-band bottom.", "At a charge of +1, it has 2 La at 2.46 Å, 2 Te at 3.30 Å and 4 O at 3.56 Å, where Te had 8 La at 3.59 Å, 8 O at 3.88 Å and 4 Te at 4.13 Å (of which 6 La are now 3.95 to 4.95 Å away, 4 O are now 4.62 Å away and 2 Te are now 4.99 Å away), and lies 1.5 Å off the site. At a charge of 0, with one unpaired electron and 49% of the atoms' spin on five La, it has 2 La at 2.37 Å, 2 Te at 3.24 Å and 4 O at 3.59 Å, where Te had 8 La at 3.59 Å, 8 O at 3.88 Å and 4 Te at 4.13 Å (of which 6 La are now 4.02 to 5.13 Å away, 4 O are now 4.81 Å away and 2 Te are now 5.40 to 5.43 Å away), and lies 1.7 Å off the site.", "Much of the conduction-band bottom lies on La, whose 4f levels r²SCAN misplaces, so the defect's levels are less sure than usual. At a charge of −1 the extra electrons spread widely from each of the search's usual starting structures that settled in PBEsol, whose conduction band lies too low. A DX centre isn't ruled out."]}, "run_times": {"this_property": ["Our DFT code, r²SCAN DFPT permittivity and Born charges with their ground state (5 atoms, 147 k-points, further k-points of its own for the field's response): 31 s on 4 vCPUs (AMD EPYC).", "Our DFT code, RPA@r²SCAN dielectric matrix at one q-point with its ground state (5 atoms, 9 k-points, 1,008 empty bands, 150 eV screening cutoff): 8 s on 16 vCPUs (AMD EPYC).", "Our DFT code, DD-RSH-CAM single point (5 atoms, 147 k-points): 26 s on 16 vCPUs (AMD EPYC).", "Our DFT code, DD-RSH-CAM's screened stand-in single point with band energies (5 atoms, 147 k-points, bands at 4 k-points): 47 s on 16 vCPUs (AMD EPYC).", "Our DFT code, r²SCAN single point (5 atoms, 100 k-points): 5 s on 4 vCPUs (AMD EPYC).", "Our DFT code, HSE06 single point with band energies (5 atoms, 147 k-points, bands at 4 k-points): 54 s on 16 vCPUs (AMD EPYC).", "Our DFT code, r²SCAN single point with band energies (5 atoms, 147 k-points, bands at 4 k-points): 6 s on 4 vCPUs (AMD EPYC).", "Our DFT code, r²SCAN DFPT Γ-point phonons, permittivity and Born charges with their ground state (5 atoms, 147 k-points, further k-points of its own for the field's response): 46 s on 4 vCPUs (AMD EPYC).", "pydefect, finite-size charge corrections, 11 runs: 2 s each on 4 vCPUs, summing to 22 s.", "Its runs, timed or not, include those on the perfect crystal, and the semilocal search for the defect's structures."]}}